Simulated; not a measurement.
{"formula": "PuMo6Se8", "space_group": "R-3", "property": "electric field gradients and quadrupole couplings", "method": {"name": "r²SCAN", "program": "dft", "known_error": "In our tests on 74 crystals, none a known magnet or with a U, 83 quadrupole couplings lay typically 10% from the measured ones, but small ones can be far off, and in four salts with nearly degenerate d orbitals Fe's Mössbauer splittings were mostly 1.6 to 3 times too large."}, "notes": ["The gradients are for atoms at rest. Vzz is the tensor's principal value of largest size. A coupling is the size of eQVzz/h, for the isotope's tabulated quadrupole moment Q (Stone, IAEA, INDC(NDS)-0833, 2021). A site's number counts its element's sites in the structure's order.", "Spin–orbit coupling is left out, which can move the gradients at and beside Pu. In our tests it moved some heavy elements' by next to nothing, and Bi's in Bi₂Se₃ by over half.", "The remaining notes are on the crystal's structure and ground state.", "A partly filled 5f shell has several states in r²SCAN, and a calculation can end in one that is up to 0.1 eV per atom above the lowest, with another gap and another ranking of the magnetic orders. In our tests, r²SCAN's volumes for metals with moments on plutonium ran from 6% too small to 10% too large.", "The ground state's moments on plutonium are the spins alone, without the orbital moments that spin–orbit coupling brings. The real moments on plutonium, and their order, may be quite different, and in many such metals they vanish.", "DFT can miss strong correlation in the 5f bands of plutonium, so the real states at the Fermi level may be quite different.", "r²SCAN can give a metal moments that are too large, or that the real one lacks, and can choose the wrong order."], "caution": "Some of these results are doubtful; see the notes after them.", "structure": {"cell": {"a": 9.506, "c": 11.979}, "sites": [["Pu", "3a", 0, 0, 0], ["Mo", "18f", 0.0164, 0.169, 0.4075], ["Se", "6c", 0, 0, 0.2408], ["Se", "18f", 0.0042, 0.6284, 0.7496]], "relaxed_in": "r²SCAN", "starting_structure": "a calculated one from the Materials Project"}, "values": {"sites": {"Pu": {"Vzz_1e21_V_per_m2": null}, "Mo": {"Vzz_1e21_V_per_m2": -3.42, "asymmetry": 0.62, "isotope": "95Mo", "quadrupole_coupling_size_MHz": 1.82, "highest_NQR_line_MHz": 0.512}, "Se1": {"Vzz_1e21_V_per_m2": 3.34, "asymmetry": 0.57}, "Se2": {"Vzz_1e21_V_per_m2": -9.16, "asymmetry": 0.35}}}, "ground_state": {"method": "r²SCAN", "program": "dft", "energy_above_hull_meV_per_atom": 0, "magnetic_order": "antiferromagnetic", "kind_of_order_is_decided_in_this_method": false}, "notes_on_the_results": {"notes": ["In 10²¹ V/m², Vzz comes out as −23.5 (asymmetry 0.23) at Pu. That isn't given as a value, since the f shell may be partly filled, and this calculation can't be relied on for which of its orbitals are filled.", "At Mo, a coarser mesh of k-points changes the gradient by 8%.", "By Löwdin's projections, Mo's d orbitals hold 5.24 electrons, and dxy + dx²−y² − (dxz + dyz)/2 − dz² is −0.05, with z along the axis of Vzz. These counts move charge from anions to cations, so they compare only between sites with like neighbours, and to about 0.03 electron. A positive imbalance makes Vzz more positive, but uneven p orbitals, which aren't counted, often outweigh it.", "At Se1 and Se2, a coarser mesh of k-points may change the gradient by up to a quarter, or by 0.04 × 10²¹ V/m² where it is small.", "The gradients are those of the magnetic state, whose order, uneven filling of the orbitals or slight distortion can give a site a gradient or an asymmetry that the structure's symmetry forbids. Where it makes a site's atoms differ, the largest is given. Vzz runs from ±3.29 to 3.42 at Mo and from −9.16 to −8.47 at Se2. An NQR line leaves out the hyperfine field of that order, which would split it.", "The remaining notes are on the crystal's structure and ground state.", "The magnetic order is undecided, since the lowest states are too close to rank with confidence.", "In its magnetic order, a distortion strains the crystal by up to 0.3% and shifts atoms by up to 0.02 Å, which is averaged out in the structure that is given."]}, "run_times": {"this_property": ["r²SCAN single point with electric field gradients, 2 runs (30 atoms, spin-polarised): 5.0 min (96 k-points) and 9.3 min (160 k-points) on 16 vCPUs (AMD EPYC).", "r²SCAN single point (30 atoms, 144 k-points, spin-polarised): 19 min on 32 vCPUs (Intel Xeon).", "Together these used 14 vCPU-hours."]}}